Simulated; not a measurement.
{"formula": "RbGd3F10", "space_group": "P6_3mc", "property": "a calculation that gave no result", "of": {"calculation": "magnetocrystalline anisotropy", "settings": {"functional": "r2SCAN", "self-consistent": true}}, "method": {"name": "magnetocrystalline anisotropy, for the crystal as relaxed in r²SCAN", "program": "dft"}, "notes": ["The remaining notes are on the crystal's structure and ground state.", "The gap of a halide in r²SCAN is typically 25 to 35% too narrow, by our tests.", "r²SCAN can choose the wrong magnetic order, or give one to a crystal that really has none."], "caution": "The crystal's structure or ground state is in some doubt; see the notes after the results.", "structure": {"cell": {"a": 8.334, "c": 13.619}, "sites": [["Rb", "2a", 0, 0, 0], ["Rb", "2b", "1/3", "2/3", 0.2528], ["Gd", "6c", 0.1741, 0.8259, 0.7466], ["Gd", "6c", 0.4939, 0.5061, 0.507], ["F", "2b", "1/3", "2/3", 0.4617], ["F", "2b", "1/3", "2/3", 0.7956], ["F", "6c", 0.1103, 0.8897, 0.2133], ["F", "6c", 0.1842, 0.8158, 0.5709], ["F", "6c", 0.222, 0.778, 0.0442], ["F", "6c", 0.4807, 0.5193, 0.682], ["F", "12d", 0.0028, 0.3373, 0.8767]], "relaxed_in": "r²SCAN", "starting_structure": "a measured one from the Crystallography Open Database"}, "ground_state": {"method": "r²SCAN", "program": "dft", "energy_above_hull_meV_per_atom": 0, "magnetic_order": "antiferromagnetic", "kind_of_order_is_decided_in_this_method": false}, "notes_on_the_results": {"notes": ["The anisotropy is not settled, since the spins' response to spin–orbit coupling comes out unstable. An unstable response may be the method's fault, or the calculated collinear order may be no minimum.", "The remaining notes are on the crystal's structure and ground state.", "The magnetic order is undecided, since the lowest states are too close to rank with confidence."]}, "run_times": {"this_calculation": ["r²SCAN single point with force-theorem magnetic anisotropy, stopped by an error, 3 runs (56 atoms, 18 k-points, spin-polarised): 16 to 19 min each on 16 vCPUs (Intel Xeon), summing to 53 min."]}}